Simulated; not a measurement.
{"formula": "Se2O5", "space_group": "P2_1/c", "property": "Seebeck coefficient against doping and temperature", "of": {"carriers": "holes"}, "method": {"name": "Boltzmann equation at a constant relaxation time, on r²SCAN's bands with spin–orbit coupling and without rVV10", "program": "The DFT code and BoltzTraP2 26.3.1", "known_error": "In our only tests with gaps over 1 eV in r²SCAN, on three oxides and TiCoSb, whose gaps reach 2.2 eV, it fell short of all 14 measured coefficients, typically by a third. Our checks add no k-points between the lines that a note describes, so a value can occasionally be off by several times what they show, above all where many bands cross near an edge, as in a supercell."}, "notes": ["Each mass is that of one parabolic band with as many holes and the same conductivity or Seebeck coefficient.", "The values without an axis are for grains of all orientations side by side. In so low a symmetry the axes are the conductivity's principal ones, which are found anew at each doping and temperature.", "While one sign of carrier conducts, the coefficient depends on how the relaxation time changes with energy, and not on its length. The second set of values has scattering in proportion to the density of states, which in doped crystals missed measurements by more, nearly always falling short, and sometimes had the wrong sign.", "Doping only moves the Fermi level in the static crystal's bands, which is crude at 10²¹ per cm³. Phonon drag and polarons are left out, and whether the crystal can be so doped or so heated isn't calculated.", "The remaining notes are on the crystal's structure and ground state.", "The gap in r²SCAN+rVV10 is typically 20 to 30% too narrow, by our tests."], "caution": "Some of these results are doubtful; see the notes after them.", "values": {"net_doping_per_cm3": [1e+18, 1e+19, 1e+20, 1e+21], "seebeck_coefficient_microvolt_per_K": {"300 K": [644, 446, 252, 87], "600 K": [736, 538, 341, 155], "900 K": [787, 589, 391, 198]}, "seebeck_coefficient_with_scattering_by_density_of_states_microvolt_per_K": {"300 K": [582, 384, 191, 30], "600 K": [674, 476, 279, 92], "900 K": [730, 532, 334, 141]}, "seebeck_coefficient_by_axis_microvolt_per_K": {"best conducting": {"300 K": [656, 459, 264, 94], "600 K": [743, 545, 348, 159], "900 K": [789, 591, 393, 198]}, "second": {"300 K": [623, 425, 231, 79], "600 K": [721, 522, 326, 145], "900 K": [776, 578, 380, 189]}, "third": {"300 K": [650, 452, 258, 81], "600 K": [741, 543, 345, 159], "900 K": [795, 597, 399, 207]}}, "conductivity_over_relaxation_time_1e18_per_ohm_m_s": {"300 K": [0.01, 0.099, 0.95, 6.7], "600 K": [0.0058, 0.058, 0.56, 4.6], "900 K": [0.0038, 0.038, 0.37, 3.2]}, "conductivity_over_relaxation_time_by_axis_1e18_per_ohm_m_s": {"best conducting": {"300 K": [0.013, 0.13, 1.3, 10], "600 K": [0.0084, 0.084, 0.82, 6.9], "900 K": [0.0056, 0.056, 0.55, 4.9]}, "second": {"300 K": [0.01, 0.1, 0.96, 5.7], "600 K": [0.0052, 0.052, 0.5, 3.8], "900 K": [0.0032, 0.032, 0.31, 2.6]}, "third": {"300 K": [0.0062, 0.062, 0.6, 4.2], "600 K": [0.0038, 0.038, 0.37, 3.0], "900 K": [0.0025, 0.025, 0.25, 2.2]}}, "fermi_level_below_the_valence_band_top_eV": {"300 K": [-0.13, -0.07, -0.01, 0.08], "600 K": [-0.34, -0.22, -0.1, 0.04], "900 K": [-0.57, -0.39, -0.21, -0.02]}, "conductivity_mass_in_electron_masses": {"300 K": [2.8, 2.8, 3.0, 4.2], "600 K": [4.9, 4.9, 5.0, 6.2], "900 K": [7.5, 7.5, 7.6, 8.7]}, "seebeck_mass_in_electron_masses": {"300 K": [3.2, 3.2, 3.2, 3.0], "600 K": [3.3, 3.3, 3.3, 3.2], "900 K": [3.2, 3.2, 3.2, 3.1]}, "highest_power_factor_over_relaxation_time_1e10_W_per_m_K2_s": {"300 K": 7.2, "600 K": 11, "900 K": 13}, "doping_at_that_power_factor_per_cm3": {"300 K": 3e+20, "600 K": 7e+20, "900 K": 1e+21}, "seebeck_coefficient_at_that_power_factor_microvolt_per_K": {"300 K": 168, "600 K": 184, "900 K": 198}, "gap_of_these_bands_eV": 3.65}, "structure": {"cell": {"a": 4.494, "b": 6.956, "c": 13.59, "beta": 92.37}, "sites": [["Se", "4e", 0.0015, 0.2033, 0.1291], ["Se", "4e", 0.1483, 0.2483, 0.8618], ["O", "4e", 0.2082, 0.6098, 0.8777], ["O", "4e", 0.2073, 0.154, 0.0384], ["O", "4e", 0.2062, 0.7567, 0.6408], ["O", "4e", 0.2332, 0.5167, 0.3446], ["O", "4e", 0.2476, 0.2103, 0.2294]], "relaxed_in": "r²SCAN+rVV10", "starting_structure": "a measured one from the Crystallography Open Database"}, "ground_state": {"method": "r²SCAN+rVV10", "program": "dft", "energy_above_hull_meV_per_atom": 81, "magnetic_order": "none"}, "notes_on_the_results": {"notes": ["The bands have a gap of 3.65 eV, against a gap of 3.66 eV without spin–orbit coupling.", "The sums count the calculated bands' states within 1.2 eV of the band edges, with BoltzTraP2's limit on the Fermi function's argument (fd._FD_XMAX) set to 60. For the second set, our script finds the mean squared velocity at each energy in bins of 0.005 meV, on up to eight randomly shifted k-meshes.", "BoltzTraP2 interpolated the bands from 2,023 k-points that symmetry leaves distinct, and misses further points near the edges by about 1 meV. The crystal's lattice planes lie up to 13.6 Å apart, so each k-point near a band edge was put on a line of 16 across the zone, at right angles to those planes. As a check, the sums were repeated with lines of half as many, and with a Fourier series that is smoother from one line to the next, each time with other random shifts. That changes the given tables of Seebeck coefficients and conductivities by 1% or less, with a coefficient's size taken as at least 86 μV/K and at most 500.", "The highest power factor is sought among the dopings of 10¹⁷ to 10²¹ per cm³ that give the coefficient the carriers' own sign, and leave the Fermi level within 0.5 eV of the gap. At 900 K it is still rising at one of those limits.", "The remaining notes are on the crystal's structure and ground state.", "Learned potentials relaxed some other structures of this formula and put them higher, and DFT didn't calculate them, so one may still be lower."]}, "run_times": {"this_property": ["r²SCAN single point, 2 runs (28 atoms): 18 s (24 k-points) and 27 s (96 k-points) on 4 vCPUs (Intel Xeon 6975P-C).", "r²SCAN single point with band energies (28 atoms, 24 k-points, bands at 59 k-points): 3 s on one H100 GPU.", "r²SCAN single point with band energies, 3 runs (28 atoms, 24 k-points): from 24 s (bands at 23 k-points) to 43 s (bands at 15 k-points) on 4 vCPUs (Intel Xeon), summing to 96 s.", "r²SCAN+SOC single point with band energies, 16 runs (28 atoms, 24 k-points): from 28 s (bands at 14 k-points) to 7.3 min (bands at 156 k-points) on 16 vCPUs, summing to 52 min.", "BoltzTraP2, band interpolation and Boltzmann transport, 3 runs (28 atoms, 26 bands): from 59 s (1,055 irreducible k-points) to 88 s (2,023 irreducible k-points) on 4 vCPUs (AMD EPYC), summing to 3.7 min.", "Together these used 14 vCPU-hours and 3 s of an H100."]}}